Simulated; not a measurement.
{"formula": "Sr2CaWO6", "space_group": "P2_1/c", "property": "point defect", "of": {"defect": "Nb on W's site"}, "method": {"name": "HSE06 supercell at one k-point, with the atoms held where r²SCAN left them after a search in PBEsol, and corrected for its size", "program": "VASP 6.6.1, with our DFT code for the band gap and the permittivities, and pydefect 0.10.1 for the correction", "known_error": "Only two deep acceptors' levels were checked, which were 0.06 and 0.13 eV deeper than measured; it binds localised holes less deeply than our study in r²SCAN, by up to 2 eV in the widest gaps."}, "notes": ["Charges from +1 to −1 were calculated, in a supercell of 80 atoms whose images lie 11.5 Å apart. There, at one mean-value k-point, away from Γ, VASP relaxed ten defect structures with PBEsol, and then, with r²SCAN, the best at each charge that the defect held. A relaxation stops, often at its first step in the second functional, once it is predicted to gain under 4 meV more in the first or 8 meV in the second, and that gain is counted. One that runs out of steps may have up to 50 meV left. The size correction (after Kumagai and Oba) uses a static permittivity of 19 to 21 by axis.", "Where Nb has a partly filled d or f shell, its levels are less sure, since its structures and spins come from semilocal functionals, and a hybrid too can misplace such a shell.", "This Nb has no valence electron left to give once the defect's charge is −1, so at +1 the further holes are on the host's atoms. Only the nearest neighbours are listed, so longer bonds may be left out.", "In such a compound of W, HSE06's gap may be too wide as well as too narrow, and the levels' depths err with it.", "The remaining notes are on the crystal's structure and ground state.", "In a wide-gap oxide of Ti, V, Nb, Ta, Mo or W, the gap in r²SCAN is typically 0 to 15% below the measured edge of absorption, by our tests."], "caution": "Some of these results are doubtful; see the notes after them.", "structure": {"cell": {"a": 5.759, "b": 5.876, "c": 10.026, "beta": 125.22}, "sites": [["Sr", "4e", 0.2391, 0.0426, 0.7485], ["Ca", "2a", 0, 0, 0], ["W", "2d", 0.5, 0, 0.5], ["O", "4e", 0.1918, 0.1874, 0.4602], ["O", "4e", 0.2691, 0.7325, 0.4524], ["O", "4e", 0.3557, 0.0271, 0.2733]], "relaxed_in": "r²SCAN", "starting_structure": "a measured one from the Crystallography Open Database"}, "values": {"host_band_gap_eV": 4.63, "stable_charges": [1, -1], "transition_levels": [{"charges": "+1/-1", "above_valence_band_eV": 1.24, "below_conduction_band_eV": 3.39}]}, "ground_state": {"method": "r²SCAN", "program": "our DFT code", "energy_above_hull_meV_per_atom": 0, "magnetic_order": "none"}, "notes_on_the_results": {"notes": ["VASP then ran HSE06 on four of the defect's structures and on the perfect cell, with the atoms held. Those are the states that were stable in r²SCAN or might become so, with any other spin that lay lowest in PBEsol but that neither of the two could hold, and the hybrid hasn't tested any other charge. The valence-band top is the perfect cell's highest level, moved by r²SCAN's step from its k-point to the true top, and the gap of 4.6 eV is HSE06's by our DFT code. These values leave out spin–orbit coupling, which narrows the ground state's gap by 0.04 eV.", "As the Fermi level rises through the gap, the defect's charge goes from +1 to −1. (+1/−1) lies 1.24 eV above the valence-band top and 3.39 eV below the conduction-band bottom. It takes more than one electron at once (negative U), and there the charge 0 lies 0.14 eV higher.", "Counting from the valence-band top, the study from r²SCAN's energies, in the same gap, has (+1/0) unsettled at 0.84 eV; (0/−1) at 1.40 eV. That study's energy at a charge of 0 isn't plain r²SCAN's, whose self-interaction tends to spread a carrier. The trapped hole's energy is taken from its orbital, as calculated in the same structure without that carrier.", "At a charge of −1, it has 6 O at 2.01 Å, where W had 6 O at 1.93 Å. At a charge of +1, it has 6 O at 1.89 to 2.19 Å, where W had 6 O at 1.93 Å, and one O atom has moved 0.9 Å off its site, and two O have formed a bond of 1.51 Å.", "At a charge of +1, HSE06 leaves a force of 0.7 eV/Å, net of any in the perfect cell, on an atom, so that state might gain up to some tenths of an eV by relaxing. With self-interaction taken out, the study in r²SCAN traps a hole 1.40 eV from the valence-band top, at a charge of 0. Methods can differ by half an eV or more on such a carrier, even on one structure."]}, "run_times": {"this_property": ["Our DFT code, r²SCAN single point (20 atoms, 36 k-points): 10 s on 4 vCPUs (Intel Xeon).", "Our DFT code, HSE06 single point with band energies (20 atoms, 24 k-points, bands at 5 k-points): 2.0 min on 16 vCPUs (AMD EPYC).", "Our DFT code, r²SCAN single point with band energies (20 atoms, 64 k-points, bands at 4 k-points): 17 s on 4 vCPUs (AMD EPYC).", "Our DFT code, r²SCAN DFPT Γ-point phonons, permittivity and Born charges with their ground state (20 atoms, 36 k-points, further k-points of its own for the field's response): 57 s on 16 vCPUs (AMD EPYC).", "pydefect, finite-size charge corrections, 18 runs: 2 to 3 s each on 4 vCPUs (AMD EPYC), summing to 43 s.", "Its runs, timed or not, include those on the perfect crystal, and the semilocal search for the defect's structures."]}}